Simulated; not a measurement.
{"formula": "Ra2AgF8", "space_group": "Immm", "property": "relaxed structure and formation energy", "method": {"name": "r²SCAN", "program": "dft", "known_error": "On oxides and halides in our tests, it missed measured formation enthalpies by 0.07 eV per atom and volumes by 1% on average."}, "notes": ["A learned potential took the relaxation's first steps, and DFT finished it. No distortion of lower symmetry was looked for, except any that an order of spins or orbitals brings, so the crystal may be unstable against one.", "The values with spin–orbit coupling rest on a further run, with no atom moved and the spins started along c. All the others leave it out.", "The hull is built from a list of measured and predicted phases of these elements, in the same method. Most of those were relaxed by a learned potential and then loosely by DFT, which in a few left the potential's cell as it was.", "In our tests the cohesive energies of 22 transition metals missed by 0.4 eV per atom on average, and a compound carries its elements' errors in proportion.", "A label such as F1 counts that element's sites, in the structure's order.", "The formation energy is relative to fcc Ag, bcc Ra and F₂ molecules.", "Our list of phases has no other structure of this formula, so none was compared.", "Nearly all the compounds of Ra from which the hull is built are copies of like elements' compounds, so a missing competing phase is likelier than usual.", "Radium has no stable isotope, so this crystal is radioactive.", "Its gap is called direct or indirect in the zone of the magnetic cell, which is twice as large as the crystal's primitive cell and folds its bands.", "Where the moments lie on non-metals, the gap in r²SCAN can be far narrower than a hybrid functional's.", "r²SCAN can choose the wrong magnetic order, or give one to a crystal that really has none."], "caution": "Some of these results are doubtful; see the notes after them.", "values": {"formation_energy_eV_per_atom": -2.691, "energy_above_hull_meV_per_atom": 34, "cohesive_energy_eV_per_atom": 3.86, "band_gap_eV": 0.86, "gap_is_direct": false, "least_direct_gap_eV": 0.88, "density_g_per_cm3": 6.64, "volume_Å3_per_atom": 16.2, "magnetic_order": "antiferromagnetic", "kind_of_order_is_decided_in_this_method": false, "net_moment_μB_per_formula_unit": 0.0, "formation_energy_with_spin_orbit_eV_per_atom": -2.691, "band_gap_with_spin_orbit_eV": 0.85, "dimensions_of_bonding": 3, "is_polar": false, "nearest_neighbours_Å": {"Ag–F": 1.94, "F–F": 1.98, "Ra–F": 2.77}, "neighbours": {"Ag": "8 F (4 at 1.94 and 4 at 2.62 Å) [AgF₄ square, angles 85 to 95°]", "Ra": "12 F (10 at 2.77 to 2.93 and 2 at 3.35 Å) [distorted RaF₁₂ anticuboctahedron]", "F1": "1 F at 1.98 Å, 2 Ag at 2.62 Å and 2 Ra at 2.90 Å", "F2": "2 F at 2.71 Å and 4 Ra (2 at 2.77 and 2 at 2.81 Å)", "F3": "1 Ag at 1.94 Å and 3 Ra (2 at 2.93 and 1 at 3.35 Å)"}, "lowest_mixture_of_other_formulas": [{"formula": "RaAgF6", "space_group": "R-3m", "share_of_atoms": 0.727, "formation_energy_eV_per_atom": -2.22, "structure_is_by_analogy": true}, {"formula": "RaF2", "space_group": "Fm-3m", "share_of_atoms": 0.273, "formation_energy_eV_per_atom": -4.072}], "energy_above_that_mixture_meV_per_atom": 34}, "structure": {"cell": {"a": 4.859, "b": 5.335, "c": 13.745}, "sites": [["Ag", "2a", 0, 0, 0], ["Ra", "4i", 0, 0, 0.3282], ["F", "4h", 0, 0.3145, 0.5], ["F", "4j", 0.5, 0, 0.2253], ["F", "8l", 0, 0.2455, 0.1041]], "relaxed_in": "r²SCAN", "before_relaxation": {"source": "a guess, made by putting other elements into another crystal's structure, with its cell estimated from like compounds, by learned potentials and a fit to DFT's volumes", "space_group": "Immm", "cell": {"a": 4.77, "b": 5.437, "c": 13.725}, "sites": [["Ag", "2a", 0, 0, 0], ["Ra", "4i", 0, 0, 0.3393], ["F", "4h", 0, 0.252, 0.5], ["F", "4j", 0.5, 0, 0.2264], ["F", "8l", 0, 0.2414, 0.1088]]}}, "notes_on_the_results": {"notes": ["The lowest orders that were compared lie within 1 meV per magnetic atom of each other, so in this method the crystal would order only below about 10 K, if at all, unless other pairs of spins couple more strongly.", "Through its 8 F, Ag shares edges with 2 Ag and 10 Ra. Through its 12 F, Ra shares faces with 6 Ra, edges with 5 Ag and 1 Ra, and corners with 2 Ra.", "The magnetic order is undecided, since the lowest states are too close to rank with confidence.", "The gap depends on the order: in r²SCAN and on the same k-points, another state, with a net moment of 1.0 μB per formula unit, has a gap that is 0.18 eV narrower."]}, "run_times": {"relaxation_and_ground_state": ["The learned potential PET-MAD, first guess at the structure, which DFT may not use (11 atoms): 16 s on 4 vCPUs (AMD EPYC).", "r²SCAN single point, 10 runs: from 9 s (11 atoms, 75 k-points, spin-polarised, light settings) to 2.2 min (11 atoms, 240 k-points, spin-polarised) on 4 vCPUs, summing to 7.8 min.", "r²SCAN single point, 7 runs (22 atoms, spin-polarised): from 8 s to 42 s (both of those: 36 k-points, light settings) on 16 vCPUs (Intel Xeon), summing to 2.9 min.", "r²SCAN relaxation (11 atoms, 240 k-points, spin-polarised, 15 steps): 1.9 min on 16 vCPUs (AMD EPYC).", "r²SCAN single point with band energies, 3 runs (22 atoms, spin-polarised): from 14 s (36 k-points, bands at 10 k-points) to 77 s (120 k-points, bands at 61 k-points) on 16 vCPUs, summing to 2.8 min.", "r²SCAN+SOC single point with band energies (22 atoms, 36 k-points, bands at 10 k-points): 3.0 min on 16 vCPUs (AMD EPYC).", "Together these used 3.4 vCPU-hours."]}}